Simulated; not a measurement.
{"formula": "Tl2Ag2US4", "space_group": "C2/m", "property": "orbital make-up of the electronic states", "method": {"name": "r²SCAN, with Löwdin's projections of the states", "program": "our DFT code", "known_error": "In our tests on 61 crystals, our DFT code and VASP agreed within 0.05 eV on a centre and 1 point on a share nine times in ten, but another choice of orbitals often changes a share by 10 to 60% of itself, and typically moves a centre by 0.1 eV, or by 0.3 for an early metal's d and 0.7 for a metal's p."}, "notes": ["Our DFT code projects the states on free atoms' orbitals, made orthogonal by Löwdin's method, and our own script averages over energy, so counts and shares are approximate.", "A shell's centre is the mean energy of the middle 80% of its filled states, over all its element's atoms, and its marks are the means around their 10% and 90% points. Its count includes its share of the bonds, so a formally empty shell has one too.", "Energies are from the valence-band top, and states are counted down to −12 eV, or −17 for Tl 6s, Tl 6p, U 6d and S 3p. A shell may have gaps between its marks, so its centre is a mean and needn't be a level. Weight in a distant band can pull a mark far out, and the centre too.", "In reality the 5f states of U are much changed by spin–orbit coupling and by correlation, which are left out, so their figures are only a rough guide.", "The shares of the highest filled and the lowest empty state are means over any states that are degenerate with them. Those within 0.3 eV can differ, since a flatter band nearby can outweigh that state.", "The rest of the states lies in shells that aren't named, such as most elements' outer s, or in no orbital, as between the atoms. Most metals' empty p shells aren't projected on, so their neighbours' counts and shares take in part of that weight.", "The d shell of U is wide enough to take in part of the neighbours' states, so its weight in the filled states can be too high.", "These states are calculated without spin–orbit coupling, which would split Tl 6p.", "The remaining notes are on the crystal's structure and ground state.", "A partly filled 5f shell has several states in r²SCAN, and a calculation can end in one that is up to 0.1 eV per atom above the lowest, with another gap and another ranking of the magnetic orders.", "The ground state's moments on uranium are the spins alone, without the orbital moments that spin–orbit coupling brings. The real moments on uranium, and their order, may be quite different, or they may vanish.", "r²SCAN puts the filled 5f levels of uranium too high and the empty ones too low, so the real gap may be much wider than r²SCAN's.", "With spin–orbit coupling a gap in r²SCAN is usually too narrow, so it needn't be nearer the real one than the gap without.", "r²SCAN can choose the wrong magnetic order, or give one to a crystal that really has none."], "caution": "The crystal's structure or ground state is in some doubt; see the notes after the results.", "structure": {"cell": {"a": 14.103, "b": 4.184, "c": 9.482, "beta": 127.77}, "sites": [["Tl", "4i", 0.3795, 0, 0.2767], ["Ag", "4i", 0.3015, 0, 0.6313], ["U", "2a", 0, 0, 0], ["S", "4i", 0.0753, 0, 0.3402], ["S", "4i", 0.349, 0, 0.9366]], "relaxed_in": "r²SCAN", "starting_structure": "a calculated one, made by putting other elements into a structure from the Materials Project or the Crystallography Open Database and relaxing it with the learned potential PET-OMat"}, "values": {"filled_shells": {"Tl 6s": {"electrons_per_atom": 1.9, "centre_eV": -5.11, "lower_mark_eV": -6.8, "upper_mark_eV": -1.9}, "Tl 6p": {"electrons_per_atom": 0.9, "centre_eV": null, "lower_mark_eV": null, "upper_mark_eV": -1.7}, "Ag 4d": {"electrons_per_atom": 9.8, "centre_eV": -4.3, "lower_mark_eV": -5.3, "upper_mark_eV": -2.3}, "U 6d": {"electrons_per_atom": 2.3, "centre_eV": null, "lower_mark_eV": null, "upper_mark_eV": -2.1}, "U 5f": {"electrons_per_atom": 2.9, "centre_eV": -0.86, "lower_mark_eV": -2.7, "upper_mark_eV": -0.2}, "S 3p": {"electrons_per_atom": 4.6, "centre_eV": -3.17, "lower_mark_eV": -5.5, "upper_mark_eV": -1.4}}, "shares_within_0.3_eV_of_the_valence_band_top_percent": {"U 5f": 84, "S 3p": 10, "U 6d": 2, "Tl 6p": 1, "Ag 4d": 1, "the rest": 2}, "shares_within_0.3_eV_of_the_conduction_band_bottom_percent": {"U 5f": 80, "S 3p": 10, "Tl 6p": 4, "Ag 4d": 1, "U 6d": 1, "the rest": 4}, "shares_of_the_highest_filled_state_percent": {"U 5f": 83, "S 3p": 14, "Ag 4d": 1, "the rest": 1}, "shares_of_the_lowest_empty_state_percent": {"U 5f": 77, "Tl 6p": 7, "S 3p": 4, "Ag 4d": 1, "U 6d": 1, "the rest": 11}, "other_spins_edge_below_the_valence_band_top_eV": 0.81, "other_spins_edge_above_the_conduction_band_bottom_eV": 0.18, "top_and_bottom_have_opposite_spins": false}, "ground_state": {"method": "r²SCAN", "program": "our DFT code", "energy_above_hull_meV_per_atom": 0, "magnetic_order": "ferromagnetic", "kind_of_order_is_decided_in_this_method": false}, "notes_on_the_results": {"notes": ["Part of Tl 6p lies far down, among the s bands, which pull its lower mark down to −13.0 eV, and can pull its centre too, which comes out at −4.89 eV, so neither is given as a value.", "Part of U 6d lies far down, among the s bands, which pull its lower mark down to −13.2 eV, and can pull its centre too, which comes out at −5.13 eV, so neither is given as a value.", "The remaining notes are on the crystal's structure and ground state.", "The magnetic order is undecided, since the lowest states are too close to rank with confidence.", "The magnetic order is in doubt, since the runs that ranked the orders may have filled the orbitals differently."]}, "run_times": {"this_property": ["Our DFT code, r²SCAN single point with density of states (9 atoms, 8×8×8 k-mesh, 15×15×15 k-mesh for the density of states, spin-polarised): 5.2 min on 16 vCPUs (AMD EPYC)."]}}